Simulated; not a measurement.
{"title": "A matched pair for the selective deposition of Ru: Ru(EtCp)₂, with SiMe₃(NMe₂) as the inhibitor, on Ru(0001) and on fluorinated HfO₂", "precursor": "Ru(EtCp)₂ [bis(ethylcyclopentadienyl)ruthenium]", "inhibitor": "SiMe₃(NMe₂) [(dimethylamino)trimethylsilane]", "co-reactant": "H₂ [hydrogen]", "series": ["Selective deposition: Ru(EtCp)₂ [bis(ethylcyclopentadienyl)ruthenium], after SiMe₃(NMe₂) [(dimethylamino)trimethylsilane], on two surfaces. The first is bare Ru(0001), and the second is each member in turn"], "method": "Plane-wave PAW DFT, on periodic slabs. Learned potentials quenched any glass and proposed the poses and paths, and r²SCAN+rVV10 refined the lowest, so it gives the structures, bond lengths and charges. The other functionals' energies are single points on those structures, with hybrids only where the slab has a gap. A lower pose or path may exist, and only a few sorts of first reaction were searched. On a layer those were up to three sorts at what is left of the surface, and one attack on the inhibitor.", "known_errors": "Such calculations failed our test of whether they predict a measured selectivity. A kinetic rule, which we fixed beforehand, turned their energies into a call of growth on one surface, on the other, or with no selectivity. It was right for 22 of 50 published cases (44%), where always saying “no selectivity” is right for 25. Of the 25 selective cases it got 6 and had 3 backwards, and it called 9 of the other 25 selective. Where all the functionals agreed it was right for 19 of 38. On 24 further cases it got 11, as does that same guess. This tests the slabs, the energies and that rule together, and says nothing of any one energy's accuracy. The simpler comparisons of rates that are given here weren't tested themselves, and neither they nor the methods' agreement should be read as a forecast of whether or where a film grows. Each surface is one small, ideal patch, which is taken to stay as it is. A rate is that of the most reactive site that was found, however scarce, so a face with few such sites can seem as reactive as one with many. Steps, grain boundaries, dirt, later reactions, the precursor's decomposition in the gas and the growth of nuclei are left out, so a ratio of first steps' rates isn't a film's selectivity. This method's transition states missed our check against measurements: r²SCAN+rVV10 put 18 of 19, mostly of small molecules on silicon and metals, lower against the gas than experiments do, and was off by 0.38 eV on average (76% of their mean size, or 3.7 decades in a rate at 250 °C), and rev-vdW-DF2 by 0.30 eV (59%). A second check judged r²SCAN+rVV10's mean errors by pass marks that we fixed beforehand. Its measurements are mostly of small molecules, and its desorptions mostly of weakly bound ones, near 200 K. The 55 free-energy barriers to desorption from metals were 22% off, mostly too high, which passes, but is no better than guessing one value for all (rev-vdW-DF2 was 30% off, mostly too low, and misses). Without Au and Ag r²SCAN+rVV10's error is 32%, which would miss. The 31 on bare oxides and graphite were 18% off, which passes (rev-vdW-DF2 was 29% off, and misses). The 20 prefactors of desorption were 1.5 decades off, mostly too high, which only just passes, but is no better than guessing one value for all. The 16 free-energy barriers to a first reaction on metals were 26% off, mostly too low, which misses (rev-vdW-DF2 was 26% off, mostly too low, and misses). The 14 free-energy barriers to a layer's decomposition on metals were 51% off, mostly too high, which misses, and is no better than guessing one value for all (rev-vdW-DF2 was 50% off, and misses). The worst was four times too high, in a perfect layer that left its fragments no free site, and 3 more layers gave no value. The 10 chances that a precursor reacts at a collision were 4.2 decades off, too high in 8, which misses, and is no better than guessing one value for all (rev-vdW-DF2 was 4.0 decades off, too high in 8, and misses). About half of those references are our estimates from the dose that saturates a face, whereas the calculation is for its best site. The 12 chances that H₂ or CH₄ reacts at a collision with a metal were 1.6 decades off, too high in 12, which passes (rev-vdW-DF2 was 1.0 decades off, too high in 10, and passes). The 43 full layers' densities were 27% off, which misses. On metals the outcome was right for 42 of 43 molecules that react on heating, and 18 of 27 that leave whole, which misses. Another 5 of its slowest cases hadn't ended. No rate was checked for a precursor of Mo, Ru or Hf, on a native oxide, or for any precursor on a layer. The fluorinated HfO₂ slab isn't in its lowest form. The values here count from the slab as it was prepared, unless they say otherwise.", "definitions": "Energies are electronic ones, in eV, with no zero-point term. A binding energy, a top and a reaction energy count from the surface and the molecule apart, and are negative where they lie lower. A reaction's top is its highest saddle, or what stands in for one, and its products may lie higher still. Its barrier is that top above the whole molecule's bound state, as it's given. No barrier was searched between that state and the gas or a path's start, so the desorption barrier is taken as the binding's size. A reaction's values are those of the site where its path was followed, and its product may lie lower at another. A table of the fastest reaction's rates takes each method's own fastest at each temperature. But on a layer each reaction's way in from the gas was followed too, and gives the top where it's the harder step. A layer's loss counts from the intact layer, with any co-reactant apart. It's that of one of the better-held molecules, so a weaker one may go sooner, and the last ones later. A method that has no value for it is given r²SCAN+rVV10's in the fates. Those and the uptakes are a freshly dosed layer's, before any co-reactant. A star marks what is bound to the surface, and ·H a molecule or ligand that has taken up a hydrogen.", "rates": {"about": "Rates are by transition-state theory, from each named method's energies on r²SCAN+rVV10's structures, with a value for each temperature. The spread is the range of the methods' logarithms. rev-vdW-DF2 and optB88-vdW are close kin, so their agreement shows little. Gases are ideal, with their translation, rigid rotation, symmetry number and spin. Calculated vibrations are r²SCAN+rVV10's harmonic ones, of the whole molecule and of the surface's light atoms that it engages. A small imaginary one counts as real, and any under 50 cm⁻¹ is raised to that. Estimated vibrations come from a rule of ours, which turns a gas's rigid motions into soft vibrations and is fitted to calculated ones, so their prefactors are only typical ones. On 919 calculated states, most of them outside that fit, it misses the free energy's thermal part by 12% on average (about 13-fold in a rate at 280 °C), and by far more with bulky ligands, so it's shifted to match a like calculated state where there is one. For a bulky precursor that is bonded or reacting on an insulator's layer, that shift instead comes from fits of ours to how tightly its structure is held, made on about 4,000 calculated states. With each face left out in turn, they miss those states' thermal part by 5% on average (about threefold in a rate at 250 °C). They're less sure in the most crowded states, and at a top that is no saddle. On a conductor's layer the same fits are used, and are less sure, since they were made on insulators. They're corrected there by half of their mean miss on the clean face, for that precursor or else for others. Every site is taken to cover 0.2 nm², to match the calculated one, to ignore its neighbours and to trap each molecule that strikes it while it's empty. Desorption follows from that by detailed balance. “At once” marks a constant over kT/h, about 10¹³ s⁻¹, where this theory fails and no spread is given. A reaction's rate is how fast an unreacted site is converted for good, if that were its only reaction. A product can fall back until its by-product leaves, or until a further step uses it up, which is assumed to take a second. Only the time that a site spends unreacted is counted, so a rate can exceed that step's. A layer's group that leaves as a molecule counts as lost only once it's in the gas. An H atom that splits off an arriving molecule on a metal is assumed not to return. The rate includes the wait for a molecule, so it can't exceed the collisions, and methods that all reach that limit may still differ on the barrier. Tunnelling, other conformers and a weakly bound molecule's free gliding are left out, so the spread isn't the whole error. These are single steps on an ideal face, and not rates of growth.", "celsius": [150, 250, 350], "pressures_Pa": {"precursor": 10, "inhibitor": 100, "co-reactant": 100}}, "surfaces": {"Ru(0001)": {"is": "bare Ru(0001)", "work_function_eV": {"r²SCAN+rVV10": 5.15}}, "fluorinated HfO₂": {"is": "amorphous HfO₂ with 6.7 F per nm²", "note": "This is one patch of 1.2 nm² of one glass, whose sites differ from each other and from other patches'.", "slab's_band_edges_from_the_vacuum_eV": {"r²SCAN+rVV10": {"highest_filled": -7.09, "lowest_empty": -2.74}, "HSE06-D3(BJ)": {"highest_filled": -7.78, "lowest_empty": -2.34}}}}, "precursor_on_the_clean_surfaces": {"Ru(0001)": {"cell": "1.01 nm², 64 atoms before the gas, 3×3 k-points and 510 eV", "doubts": ["Some of these results are doubtful; see the notes after them."], "whole_molecule": {"held_by": "3 bonds between its Ru and the face's Ru and 5 bonds between its C and the face's Ru", "shortest_distances_Å": {"its Ru to the face's Ru": 2.56, "its C to the face's Ru": 2.14}, "its_most_stretched_bond": "Ru–C, by 114%", "bader_charge_of_the_bound_molecule_e": -0.38, "binding_energy_eV": {"r²SCAN+rVV10": -3.15, "rev-vdW-DF2": -2.7, "optB88-vdW": -2.62, "spread": "0.53 eV (17%)"}, "vibrations": "calculated", "desorption": {"log10_prefactor_per_second_at_250_C": 18.1, "log10_rate_constant_per_second": {"r²SCAN+rVV10": [-20.3, -13.0, -8.0], "rev-vdW-DF2": [-15.0, -8.6, -4.3], "optB88-vdW": [-14.0, -7.9, -3.7], "spread": [6.3, 5.1, 4.3]}}}, "fastest_reaction_by_r²SCAN+rVV10_at_250_C": {"equation": "Ru(EtCp)₂ → C₁₄H₁₇Ru* + H*, by C–H scission", "doubts": ["Its top is the highest structure on the lowest way through all that DFT's search calculated, and may be no true saddle.", "Some of these results are doubtful; see the notes after them."], "sort": "scission of one of its C–H bonds", "lengths_at_its_top_Å": {"C–H, parting": 1.44}, "bader_charge_of_the_gas's_atoms_at_its_end_e": -0.59, "vibrations": "calculated", "log10_prefactor_per_second_at_250_C": 13.0, "notes_on_the_results": {"doubts": ["An approximate top stands in for its transition state, so its rate is rough.", "On its path the molecule comes near its periodic image, so the values include that contact."]}}, "other_reactions": [{"equation": "Ru(EtCp)₂ → Ru(EtCp)* + EtCp*", "no_result": "DFT followed it, but its top, its product or its rate was unsound, so its values are left out. As calculated it wasn't clearly faster than those that are given, though it might be."}], "notes_on_the_results": {"doubts": ["The bound molecule comes within 2.3 Å of its periodic image, so its energy includes that contact.", "The bound molecule has a bond far longer than in the gas (Ru–C, by 114%), so it's only loosely called whole. Its binding, and the barriers that count from it, are those of a molecule that has already opened or partly come apart."]}}}, "inhibitor_on_the_clean_surfaces": {"Ru(0001)": {"cell": "1.01 nm², 64 atoms before the gas, 3×3 k-points and 510 eV", "whole_molecule": {"held_by": "1 bond between its N and the face's Ru", "shortest_distances_Å": {"its N to the face's Ru": 2.35}, "its_most_stretched_bond": "Si–N, by 5%", "bader_charge_of_the_bound_molecule_e": 0.03, "binding_energy_eV": {"r²SCAN+rVV10": -1.45, "rev-vdW-DF2": -1.1, "optB88-vdW": -1.15, "spread": "0.35 eV (24%)"}, "vibrations": "calculated", "desorption": {"log10_prefactor_per_second_at_250_C": 18.7, "log10_rate_constant_per_second": {"r²SCAN+rVV10": [1.7, 5.0, 7.2], "rev-vdW-DF2": [5.9, 8.4, 10.0], "optB88-vdW": [5.3, 7.9, 9.6], "spread": [4.2, 3.4, 2.8]}}}, "fastest_reaction_by_r²SCAN+rVV10_at_250_C": {"equation": "SiMe₃(NMe₂) → C₅H₁₄NSi* + H*, by C–H scission", "doubts": ["Some of these results are doubtful; see the notes after them."], "sort": "scission of one of its C–H bonds", "lengths_at_its_top_Å": {"C–H, parting": 1.45}, "bader_charge_of_the_gas's_atoms_at_its_end_e": -0.6, "barrier_eV": {"r²SCAN+rVV10": 0.3, "rev-vdW-DF2": 0.34, "optB88-vdW": 0.47, "spread": "0.17 eV (57%)"}, "reaction_energy_eV": {"r²SCAN+rVV10": -2.25, "rev-vdW-DF2": -1.81, "optB88-vdW": -1.68, "spread": "0.57 eV (25%)"}, "vibrations": "calculated", "log10_prefactor_per_second_at_250_C": 12.0, "notes_on_the_results": {"doubts": ["Its reaction energy is that of a lower form of the product, to which no way was calculated."]}}, "other_reactions": [{"equation": "SiMe₃(NMe₂) → SiMe₃* + NMe₂*", "doubts": ["Some of these results are doubtful; see the notes after them."], "r²SCAN+rVV10": {"reaction_energy_eV": -2.14}, "notes_on_the_results": {"doubts": ["No path was found.", "On its path the molecule comes near its periodic image, so the values include that contact.", "Its reaction energy is that of a lower form of the product, to which no way was calculated."]}}]}, "fluorinated HfO₂": {"cell": "1.19 nm², 97 atoms before the gas, 1×1 k-points and 570 eV", "whole_molecule": {"held_by": "1 bond between its N and the face's Hf", "shortest_distances_Å": {"its N to the face's Hf": 2.53}, "its_most_stretched_bond": "Si–N, by 5%", "bader_charge_of_the_bound_molecule_e": 0.07, "binding_energy_eV": {"r²SCAN+rVV10": -1.56, "rev-vdW-DF2": -1.28, "optB88-vdW": -1.57, "HSE06-D3(BJ)": -1.66, "ωB97M-V": -1.67, "spread": "0.39 eV (25%)"}, "vibrations": "calculated", "desorption": {"log10_prefactor_per_second_at_250_C": 19.4, "log10_rate_constant_per_second": {"r²SCAN+rVV10": [2.5, 5.7, 7.9], "rev-vdW-DF2": [5.8, 8.4, 10.2], "optB88-vdW": [2.4, 5.6, 7.8], "HSE06-D3(BJ)": [1.2, 4.7, 7.1], "ωB97M-V": [1.2, 4.7, 7.0], "spread": [4.6, 3.7, 3.2]}}}, "fastest_reaction_by_r²SCAN+rVV10_at_250_C": {"equation": "F* + SiMe₃(NMe₂) → NMe₂* + SiMe₃F", "sort": "a swap of its NMe₂ for the face's F", "lengths_at_its_top_Å": {"Si–N, parting": 2.5, "Si–F, forming": 1.77, "N–Hf, forming": 2.17}, "barrier_eV": {"r²SCAN+rVV10": 1.61, "rev-vdW-DF2": 1.52, "optB88-vdW": 1.58, "HSE06-D3(BJ)": 1.78, "ωB97M-V": 1.69, "spread": "0.26 eV (16%)"}, "desorption_barrier_of_the_by_product_eV": {"r²SCAN+rVV10": 0.46, "rev-vdW-DF2": 0.31, "optB88-vdW": 0.53, "HSE06-D3(BJ)": 0.48, "ωB97M-V": 0.52, "spread": "0.22 eV (48%)"}, "vibrations": "calculated", "log10_prefactor_per_second_at_250_C": 12.9}, "other_reactions": [{"equation": "SiMe₃(NMe₂) → SiMe₃* + NMe₂*", "r²SCAN+rVV10": {"reaction_energy_eV": -1.24}, "notes_on_the_results": {"doubts": ["At 250 °C its product mostly falls back.", "A path with a saddle 0.16 eV lower was passed over, for its poorer product or its other stages."]}}]}}, "inhibitor_layers": {"Ru(0001)": {"form": "a layer of SiC₅H₁₄N from SiMe₃(NMe₂), held by C–Ru and N–Ru bonds (SiMe₃(NMe₂) → SiC₅H₁₄N* + ½ H₂)", "molecules_in_the_cell": 3, "molecules_per_nm2": 1.9, "height_Å": 5.4, "bonds_to_the_face": {"C–Ru": {"for_each_molecule": 3.0, "mean_Å": 2.33}, "N–Ru": {"for_each_molecule": 1.0, "mean_Å": 2.34}}, "share_of_the_face_hidden_from_above": 0.8, "widest_opening_from_above_Å": 1.8, "widest_opening_with_one_missing_Å": 7.6, "energy_of_adding_the_first_eV": {"rev-vdW-DF2": -1.35, "optB88-vdW": -1.29}, "loss_by_heat": {"equation": "C₅H₁₄NSi* → CH₂* + C₄H₁₂NSi*", "doubts": ["Only the scission of one of each molecule's Si–C bonds was searched. Its other bonds may part far sooner.", "Some of these results are doubtful; see the notes after them."], "top_eV": {"r²SCAN+rVV10": 0.25, "rev-vdW-DF2": 0.23, "optB88-vdW": 0.3, "spread": "0.07 eV (28%)"}, "reaction_energy_eV": {"r²SCAN+rVV10": -0.73, "rev-vdW-DF2": -0.68, "optB88-vdW": -0.59, "spread": "0.14 eV (19%)"}, "vibrations": "calculated and estimated", "log10_rate_of_crossing_its_top_per_molecule_per_second": {"r²SCAN+rVV10": [10.1, 10.6, 11.0], "rev-vdW-DF2": [10.3, 10.8, 11.1], "optB88-vdW": [9.4, 10.1, 10.5], "spread": [0.9, 0.7, 0.6]}, "notes_on_the_results": {"doubts": ["By r²SCAN+rVV10 at 250 °C its product mostly falls back, so its rate of crossing is an upper limit on its decomposing by this path.", "Another proposed path, which might be lower, came to nothing in DFT.", "In C₅H₁₄NSi* → CH₂* + C₄H₁₂NSi* nothing was followed to the gas. Its products were reached by no joined path, and may still lie far above their lowest places. So the molecule may decompose nearly as fast as it crosses that top.", "Its reaction energy is that of a lower form of the product, to which no way was calculated."]}}, "loss_by_H₂": {"equation": "C₅H₁₄NSi* + H₂ → SiMe₃(NMe₂) + H*", "doubts": ["Some of these results are doubtful; see the notes after them."], "top_eV": {"r²SCAN+rVV10": -0.13, "rev-vdW-DF2": 0.01, "optB88-vdW": 0.06, "spread": "0.19 eV (146%)"}, "reaction_energy_with_the_by_product_in_the_gas_eV": {"r²SCAN+rVV10": 0.61, "rev-vdW-DF2": 0.45, "optB88-vdW": 0.54, "spread": "0.16 eV (26%)"}, "vibrations": "calculated", "log10_rate_per_molecule_per_second": {"r²SCAN+rVV10": [-1.6, 2.5, 4.5], "rev-vdW-DF2": [1.6, 3.6, 3.9], "optB88-vdW": [2.0, 3.4, 3.5], "spread": [3.6, 1.1, 1.0]}, "notes_on_the_results": {"doubts": ["Its path passes through a minimum at -1.14 eV in r²SCAN+rVV10, and its rate includes the wait there, with another state's vibrations standing in for that minimum's.", "This is of H₂'s binding. The face has rearranged under the bound molecule, in that 2 of its Ru–C and 1 of its Ru–H bonds parted. The binding includes that, and no barrier to it was searched for.", "This is of H₂'s binding. The bound molecule has a bond far longer than in the gas (H–H, by 31%), so it's only loosely called whole.", "The layer is crowded, in that its weakest molecule gains 0.4 eV less than a lone one in r²SCAN+rVV10. Any one molecule's loss can relieve that, so a fast loss may only thin the layer."]}}}, "fluorinated HfO₂": {"form": "a layer of C₂H₆N from SiMe₃(NMe₂), held by N–Hf bonds, in place of some of the face's F (SiMe₃(NMe₂) + F* → C₂H₆N* + SiC₃H₉F)", "doubts": ["Some of these results are doubtful; see the notes after them."], "molecules_in_the_cell": 3, "molecules_per_nm2": 2.5, "height_Å": 1.8, "bonds_to_the_face": {"N–Hf": {"for_each_molecule": 2.0, "mean_Å": 2.29}}, "share_of_the_face_hidden_from_above": 0.51, "widest_opening_from_above_Å": 5.1, "widest_opening_with_one_missing_Å": 7.0, "energy_of_adding_the_first_eV": {"r²SCAN+rVV10": -0.38, "rev-vdW-DF2": -0.3, "optB88-vdW": -0.39, "HSE06-D3(BJ)": -0.45, "ωB97M-V": -0.39, "spread": "0.15 eV (39%)"}, "notes_on_the_results": {"doubts": ["By r²SCAN+rVV10 this form wouldn't be taken up in 100 s at 100 Pa and then stay for a second, between 100 and 300 °C, so the layer may not form.", "The layer that we call full hides 51% of the face, not counting the face's own groups, and has an opening 5.1 Å wide. Molecules in another form might fill that."]}}}, "precursor_on_a_full_layer": {"Ru(0001)": {"note": "These take the layer as given, though r²SCAN+rVV10 doesn't show it to stay at 150 or 250 or 350 °C.", "cell": "1.57 nm², with 163 atoms in the slab and its layer, 2×2 k-points and a cutoff of 510 eV", "not_searched": ["The clean face's reaction Ru(EtCp)₂ → Ru(EtCp)* + EtCp* wasn't searched here."], "whole_molecule": {"held_by": "no bond or hydrogen bond, going by distances", "shortest_distances_Å": {"its H to an inhibitor's H": 2.06}, "height_of_its_Ru_above_the_undisturbed_layer's_highest_heavy_atom_Å": 2.9, "bader_charge_of_the_bound_molecule_e": -0.01, "binding_energy_eV": {"r²SCAN+rVV10": -0.63, "rev-vdW-DF2": -0.56, "optB88-vdW": -0.82, "spread": "0.26 eV (41%)"}, "vibrations": "estimated", "desorption": {"log10_rate_constant_per_second": {"r²SCAN+rVV10": [12.0, "at once", "at once"], "rev-vdW-DF2": [12.8, "at once", "at once"], "optB88-vdW": [9.8, 11.4, 12.5], "spread": [3.0, null, null]}}}, "fastest_reaction_by_r²SCAN+rVV10_at_250_C": {"equation": "Ru(EtCp)₂ → C₁₄H₁₇Ru* + H*, by C–H scission", "doubts": ["Some of these results are doubtful; see the notes after them."], "sort": "scission of one of its C–H bonds", "lengths_at_its_top_Å": {"C–H, parting": 1.51}, "barrier_eV": {"r²SCAN+rVV10": 0.75, "rev-vdW-DF2": 0.95, "optB88-vdW": 0.91, "spread": "0.20 eV (27%)"}, "reaction_energy_eV": {"r²SCAN+rVV10": -0.47, "rev-vdW-DF2": -0.14, "optB88-vdW": -0.47, "spread": "0.33 eV (70%)"}, "vibrations": "estimated", "log10_prefactor_per_second_at_250_C": 12.6, "notes_on_the_results": {"doubts": ["By r²SCAN+rVV10 at 250 °C its H could return within a second, so its rate holds only if that H is carried off.", "The search moved inhibitors by up to 2.6 Å across the face, and the energies include that. No barrier to those moves was calculated, so the layer may block more than this shows."]}}, "log10_rate_of_the_fastest_reaction_per_site_per_second": {"r²SCAN+rVV10": [-1.5, -1.6, -1.6], "rev-vdW-DF2": [-4.8, -4.3, -3.8], "optB88-vdW": [-1.3, -1.4, -1.4], "spread": [3.5, 2.9, 2.4]}}, "fluorinated HfO₂": "It wasn't calculated, since this layer isn't shown to stay at any of these temperatures, by any of the methods."}, "precursor_on_a_layer_with_one_molecule_missing": {"Ru(0001)": {"note": "These take the layer as given, though r²SCAN+rVV10 doesn't show it to stay at 150 or 250 or 350 °C.", "cell": "1.57 nm², with 142 atoms in the slab and its layer, 2×2 k-points and a cutoff of 510 eV", "not_searched": ["No further reaction was searched, since in the learned potential the precursor reacts freely with the face itself."], "whole_molecule": {"held_by": "bonding of its Ru to the face's Ru, bonding of its H to the face's Ru and bonding of its C to the face's Ru", "shortest_distances_Å": {"its H to the face's Ru": 1.79, "its Ru to the face's Ru": 2.47}, "height_of_its_Ru_above_the_undisturbed_layer's_highest_heavy_atom_Å": -2.6, "bader_charge_of_the_bound_molecule_e": -0.33, "binding_energy_eV": {"r²SCAN+rVV10": -0.91, "rev-vdW-DF2": -0.58, "optB88-vdW": -0.83, "spread": "0.33 eV (36%)"}, "vibrations": "estimated", "desorption": {"log10_prefactor_per_second_at_250_C": 18.0, "log10_rate_constant_per_second": {"r²SCAN+rVV10": [6.7, 8.9, 10.3], "rev-vdW-DF2": [10.6, 12.0, 13.0], "optB88-vdW": [7.6, 9.6, 10.9], "spread": [3.9, 3.1, 2.7]}}}, "fastest_reaction_by_r²SCAN+rVV10_at_250_C": {"equation": "Ru(EtCp)₂ → C₁₄H₁₇Ru* + H*, by C–H scission", "doubts": ["Some of these results are doubtful; see the notes after them."], "sort": "scission of one of its C–H bonds", "lengths_at_its_top_Å": {"C–H, parting": 1.4}, "barrier_eV": "Its top lies below the bound state that is given.", "top_eV": {"r²SCAN+rVV10": -1.06, "rev-vdW-DF2": -0.71, "optB88-vdW": -0.91, "spread": "0.35 eV (33%)"}, "reaction_energy_eV": {"r²SCAN+rVV10": -1.36, "rev-vdW-DF2": -0.99, "optB88-vdW": -1.31, "spread": "0.37 eV (27%)"}, "vibrations": "estimated", "notes_on_the_results": {"doubts": ["By r²SCAN+rVV10 at 250 °C its H could return within a second, so its rate holds only if that H is carried off.", "Its saddle wasn't followed down to the reactants and the products."]}}, "log10_rate_of_the_fastest_reaction_per_site_per_second": {"r²SCAN+rVV10": [4.2, 4.1, 4.1], "rev-vdW-DF2": [4.2, 4.1, 4.1], "optB88-vdW": [4.2, 4.1, 4.1], "spread": [0.0, 0.0, 0.0]}}, "fluorinated HfO₂": "It wasn't calculated, since this layer isn't shown to stay at any of these temperatures, by any of the methods."}, "run_times": {"about": "Measured hours of all the calculations that this pair draws on, most of which other records share. A card is a GPU.", "programs": ["dft", "dft", "PET-MAD-S 1.6.0", "dft-python", "simple-dftd3 1.7"], "r²SCAN+rVV10": {"core_hours": 2420.26, "card_hours": 0.26}, "rev-vdW-DF2": {"core_hours": 176.28}, "optB88-vdW": {"core_hours": 169.48}, "HSE06-D3(BJ)": {"core_hours": 77.9, "card_hours": 0.01}, "ωB97M-V": {"core_hours": 241.81, "card_hours": 0.01}, "searches, and other runs": {"core_hours": 543.11, "card_hours": 0.2}}}